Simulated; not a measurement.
{"material": "amorphous Ta₀.₉Sm₀.₁O₂.₄ on monolayer WS₂", "family": "amorphous insulators on monolayer channels", "design": {"channel": "WS2", "host": "Ta", "guest": "Sm", "share": 0.1, "nitrogen": 0}, "what": "one periodic stack of amorphous Ta₀.₉Sm₀.₁O₂.₄ and monolayer WS₂, with two interfaces", "formula": "Sm3Ta27W12H8O76S24", "method": "A stack is periodic, with one perfect trigonal prismatic sheet of 12 formula units between the two faces of a film of the insulator. The film was melted and quenched alone by the learned potential PET-MAD, with every mass set to 25 u, and four hydrogens on each face, which extra anions balance (two H₂O in an oxide). Restraints kept it within 21 Å, the anions apart, and each hydrogen on an anion near its face. That potential, with D3's dispersion, laid the sheet on the film and set the stack's height. Then r²SCAN+rVV10 relaxed its atoms for up to about eight steps at Γ, and r²SCAN at one other k-point lined up the sheet and the film's middle by the potentials at their atoms. The insulator's edges are medians over 6 cells of the glass alone, which PET-MAD quenched and r²SCAN relaxed. They are from PBE0 with 1/ε∞ of exact exchange, in one snapshot of PET-MAD's zero-point and 300 K vibrations. The sheet is cut from the 2H crystal, as r²SCAN+rVV10 relaxes that. Its edges are the free sheet's in HSE06, each moved as spin–orbit coupling moves r²SCAN's. The code is our DFT code, but for the crystal, the spin–orbit shifts and the glass's ε∞, which are VASP's.", "check_against_measurements": {"summary": "This method failed its check, against 20 barriers for holes by photoemission on MoS₂ and WS₂ of one or more layers. A change of insulator was 1.31 eV off (root mean square), where 0.5 was allowed and predicting no change gives 1.28. The values were 1.0 eV off, and the worst, one each of TiO₂ and ZnO, 2.5 eV. Three changes of channel on silica were 0.95 eV off, against 0.57. Six conduction edges by internal photoemission were from 0.4 eV too low to 1.4 eV too high. These figures are from before hydrogen was tethered to the anions in the melt. The channel's gap, which the barrier for electrons subtracts, is unchecked, as are the density, the permittivity and the bonds.", "properties": {}}, "known_limit": "Where our DFT code holds a lanthanide's 4f shell in the core, it uses pslibrary's PAW files with an added f projector. That projector was set by agreement with VASP, so a repeat in VASP isn't wholly independent.", "caveats": ["The barriers rest on the dipoles of the film's faces, which the potential and the assumed amount of hydrogen set, and the standard errors leave that out. The potential feels no long-range field, and nothing keeps a film unpolarised. So a stack's barriers are for the film's middle, between faces whose own can differ by 2 eV. An insulator that is grown on a sheet may meet it quite differently, and its screening of the sheet's gap isn't included.", "A stack has a gap if r²SCAN gives it over 0.3 eV at its one k-point. The others are averaged in, and the mean is unsound if they are the majority.", "The learned potential treated Sm as Y. DFT has Sm with its 4f shell in the core, so the edges leave out any 4f levels.", "By our own rule, a cell is partly crystallised if its cations' strongest Bragg peak is over half a perfect crystal's. Glassy ones have 0.15 to 0.4 of it, and some lie between.", "The hybrid's gaps of these glasses can miss those of real films by about 2 eV either way. Silica's is 9.9 eV against a measured 8.9 (Afanas'ev and Stesmans, 2000).", "The quick quench leaves defects in some films, such as molecules of water, or silicon with under four anions."], "this_stack": {"electron_barrier_ev": 0.605, "hole_barrier_ev": 2.978, "r2scan_gap_at_one_k_point_ev": 2.329}, "mean_of_all_stacks": {"electron_barrier_ev": 0.81, "hole_barrier_ev": 2.774, "percent_with_a_gap": 100.0}, "partly_crystallised": false, "strongest_bragg_peak_of_the_cations": 0.306, "closest_pair_across_without_hydrogen": {"atoms": "S–O", "angstrom": 2.9}, "hydrogens_on_no_anion": 0, "quench_ps": 14.4, "structure_from_learned_potential": {"lattice_angstrom": [[10.97, 0.0, 0.0], [-5.485, 9.5, 0.0], [0.0, 0.0, 26.002]], "sites_fractional": [["W", 0.1661, 0.6764, 0.0641], ["S", 0.833, 0.3424, 0.0042], ["S", 0.8339, 0.3442, 0.1247], ["W", 0.3329, 0.0093, 0.0643], ["S", 0.9998, 0.6766, 0.0038], ["S", 0.9996, 0.6761, 0.1243], ["W", 0.1657, 0.1755, 0.0641], ["S", 0.8332, 0.8434, 0.0043], ["S", 0.8325, 0.8427, 0.1242], ["W", 0.3333, 0.5106, 0.0639], ["S", 0.9994, 0.1761, 0.0042], ["S", 0.9997, 0.1766, 0.1244], ["W", 0.4999, 0.8437, 0.0638], ["S", 0.1667, 0.5098, 0.004], ["S", 0.1673, 0.5106, 0.1242], ["W", 0.5009, 0.343, 0.064], ["S", 0.1664, 0.0093, 0.0041], ["S", 0.1663, 0.0096, 0.1244], ["W", 0.6667, 0.6763, 0.0639], ["S", 0.3338, 0.3434, 0.0042], ["S", 0.3331, 0.3431, 0.1233], ["W", 0.8334, 0.01, 0.0643], ["S", 0.5004, 0.677, 0.0039], ["S", 0.5003, 0.6777, 0.1235], ["W", 0.6667, 0.177, 0.0649], ["S", 0.3335, 0.8432, 0.0039], ["S", 0.3335, 0.8426, 0.124], ["W", 0.8337, 0.5097, 0.0639], ["S", 0.5004, 0.1762, 0.0044], ["S", 0.4993, 0.1769, 0.1246], ["W", 0.9999, 0.8426, 0.0643], ["S", 0.6667, 0.5098, 0.0038], ["S", 0.6671, 0.5103, 0.1238], ["W", 0.9999, 0.3433, 0.0643], ["S", 0.6672, 0.0117, 0.0049], ["S", 0.6663, 0.0091, 0.1245], ["O", 0.528, 0.2031, 0.7054], ["O", 0.0092, 0.7141, 0.7576], ["O", 0.4135, 0.925, 0.606], ["O", 0.142, 0.5699, 0.3495], ["O", 0.8805, 0.8736, 0.6227], ["Sm", 0.1902, 0.0232, 0.5179], ["Ta", 0.3063, 0.2749, 0.7702], ["O", 0.4696, 0.9476, 0.7041], ["O", 0.3818, 0.6851, 0.6674], ["Ta", 0.6787, 0.3454, 0.6686], ["Ta", 0.408, 0.0463, 0.6538], ["O", 0.25, 0.2624, 0.5409], ["O", 0.3672, 0.4377, 0.6196], ["O", 0.066, 0.6428, 0.2698], ["O", 0.4363, 0.2386, 0.5056], ["O", 0.1306, 0.9557, 0.4381], ["Ta", 0.082, 0.929, 0.6388], ["O", 0.7211, 0.5752, 0.7637], ["Ta", 0.1, 0.4622, 0.4144], ["O", 0.1141, 0.391, 0.5782], ["O", 0.2854, 0.8559, 0.7818], ["O", 0.0058, 0.0508, 0.5199], ["Ta", 0.747, 0.8928, 0.6619], ["O", 0.8782, 0.4919, 0.565], ["O", 0.9661, 0.7218, 0.6599], ["Ta", 0.5383, 0.2935, 0.4447], ["O", 0.3951, 0.5052, 0.3575], ["Ta", 0.5989, 0.6484, 0.7762], ["Ta", 0.4877, 0.9719, 0.4849], ["O", 0.3919, 0.2859, 0.4026], ["O", 0.9387, 0.6885, 0.3952], ["O", 0.3013, 0.1115, 0.7939], ["O", 0.2273, 0.9182, 0.6875], ["O", 0.6791, 0.5025, 0.6465], ["O", 0.0863, 0.3244, 0.4654], ["O", 0.1197, 0.3636, 0.6822], ["O", 0.5072, 0.244, 0.6129], ["O", 0.4922, 0.1814, 0.2772], ["O", 0.2936, 0.2524, 0.7019], ["O", 0.8775, 0.3404, 0.2831], ["Sm", 0.7892, 0.6543, 0.5821], ["Ta", 0.0646, 0.2383, 0.528], ["O", 0.9113, 0.422, 0.3925], ["O", 0.1048, 0.5888, 0.635], ["O", 0.2087, 0.8439, 0.3466], ["O", 0.6693, 0.8771, 0.9122], ["Ta", 0.8658, 0.5531, 0.4507], ["O", 0.0436, 0.5579, 0.4711], ["O", 0.6396, 0.0148, 0.8244], ["Ta", 0.7674, 0.2922, 0.5502], ["O", 0.5949, 0.1249, 0.5303], ["O", 0.8663, 0.0656, 0.6993], ["Ta", 0.8734, 0.6916, 0.8138], ["O", 0.7277, 0.3637, 0.4827], ["O", 0.8759, 0.2161, 0.5351], ["O", 0.1204, 0.3215, 0.3715], ["O", 0.5815, 0.4955, 0.5461], ["O", 0.864, 0.6698, 0.4988], ["O", 0.5207, 0.121, 0.4309], ["O", 0.1228, 0.2331, 0.775], ["O", 0.499, 0.5199, 0.2198], ["O", 0.6259, 0.6591, 0.3026], ["O", 0.6802, 0.4836, 0.4117], ["Ta", 0.4952, 0.7995, 0.5926], ["O", 0.7221, 0.7422, 0.8299], ["Ta", 0.2627, 0.2874, 0.3527], ["Sm", 0.1125, 0.6564, 0.5509], ["O", 0.6491, 0.9665, 0.6309], ["O", 0.264, 0.055, 0.6076], ["O", 0.0649, 0.8291, 0.5731], ["O", 0.62, 0.7315, 0.6092], ["Ta", 0.2519, 0.7321, 0.2948], ["Ta", 0.464, 0.7002, 0.3967], ["O", 0.0609, 0.9842, 0.7187], ["O", 0.3491, 0.8944, 0.2554], ["O", 0.4321, 0.7502, 0.3321], ["O", 0.1653, 0.0881, 0.3441], ["Ta", 0.9361, 0.494, 0.3178], ["O", 0.312, 0.6486, 0.5714], ["O", 0.294, 0.592, 0.4341], ["O", 0.8714, 0.5826, 0.8618], ["O", 0.1723, 0.6175, 0.7319], ["Ta", 0.4336, 0.3446, 0.5744], ["O", 0.3163, 0.3442, 0.2839], ["Ta", 0.0652, 0.1746, 0.6986], ["O", 0.0807, 0.1134, 0.6333], ["Ta", 0.1594, 0.9224, 0.7701], ["O", 0.4435, 0.4609, 0.7896], ["O", 0.3017, 0.8888, 0.5034], ["O", 0.6363, 0.702, 0.4044], ["O", 0.8525, 0.4295, 0.7078], ["O", 0.7428, 0.2571, 0.6228], ["Ta", 0.3626, 0.7708, 0.7344], ["Ta", 0.4295, 0.5533, 0.2824], ["Ta", 0.0138, 0.6028, 0.6961], ["O", 0.7842, 0.5333, 0.3155], ["O", 0.5498, 0.864, 0.526], ["O", 0.8983, 0.8437, 0.3414], ["Ta", 0.7481, 0.6614, 0.3547], ["O", 0.512, 0.8729, 0.4285], ["Ta", 0.2361, 0.502, 0.6314], ["O", 0.6669, 0.7638, 0.7162], ["O", 0.305, 0.608, 0.2558], ["O", 0.037, 0.8834, 0.8258], ["Ta", 0.0858, 0.8996, 0.3721], ["O", 0.4643, 0.7231, 0.7794], ["H", 0.4327, 0.4469, 0.1971], ["H", 0.4697, 0.2486, 0.2625], ["H", 0.3966, 0.9968, 0.2602], ["H", 0.5938, 0.2279, 0.2774], ["H", 0.6156, 0.0737, 0.8045], ["H", 0.6979, 0.8286, 0.8885], ["H", 0.5642, 0.9202, 0.8181], ["H", 0.6735, 0.9531, 0.8919]]}, "structure_after_r2scan": {"lattice_angstrom": [[10.97, 0.0, 0.0], [-5.485, 9.5, 0.0], [0.0, 0.0, 26.002]], "sites_fractional": [["W", 0.1577, 0.7104, 0.0447], ["S", 0.8241, 0.3765, 0.9845], ["S", 0.8253, 0.3783, 0.1055], ["W", 0.3241, 0.0435, 0.0448], ["S", 0.9913, 0.7105, 0.9843], ["S", 0.9909, 0.7102, 0.105], ["W", 0.1566, 0.2092, 0.0445], ["S", 0.8243, 0.877, 0.9844], ["S", 0.8238, 0.8763, 0.105], ["W", 0.3241, 0.5442, 0.0447], ["S", 0.9901, 0.2099, 0.9843], ["S", 0.9909, 0.2101, 0.1052], ["W", 0.4908, 0.8768, 0.0449], ["S", 0.1572, 0.5436, 0.9844], ["S", 0.1577, 0.5439, 0.1052], ["W", 0.4914, 0.3772, 0.0444], ["S", 0.1575, 0.0431, 0.9842], ["S", 0.1571, 0.0432, 0.1051], ["W", 0.6572, 0.7101, 0.0445], ["S", 0.3239, 0.3769, 0.9843], ["S", 0.3234, 0.3763, 0.1042], ["W", 0.8241, 0.0437, 0.045], ["S", 0.4902, 0.71, 0.9844], ["S", 0.491, 0.7101, 0.1053], ["W", 0.6579, 0.2114, 0.0456], ["S", 0.3246, 0.8771, 0.9844], ["S", 0.3241, 0.8769, 0.1052], ["W", 0.8246, 0.5438, 0.0445], ["S", 0.4915, 0.2101, 0.9846], ["S", 0.4901, 0.2108, 0.1054], ["W", 0.9909, 0.8767, 0.0447], ["S", 0.6579, 0.5438, 0.984], ["S", 0.6584, 0.544, 0.1047], ["W", 0.991, 0.377, 0.0449], ["S", 0.6574, 0.0459, 0.9857], ["S", 0.6574, 0.0435, 0.1056], ["O", 0.53, 0.2065, 0.7128], ["O", 0.0133, 0.711, 0.7658], ["O", 0.4175, 0.9236, 0.6122], ["O", 0.1374, 0.5462, 0.3548], ["O", 0.8882, 0.875, 0.6342], ["Sm", 0.1953, 0.016, 0.5223], ["Ta", 0.3073, 0.2683, 0.7816], ["O", 0.4712, 0.9477, 0.7091], ["O", 0.3902, 0.6858, 0.6769], ["Ta", 0.6861, 0.345, 0.6777], ["Ta", 0.4156, 0.0462, 0.6607], ["O", 0.2553, 0.2617, 0.5475], ["O", 0.3721, 0.4317, 0.6287], ["O", 0.0653, 0.6073, 0.2725], ["O", 0.4413, 0.231, 0.5133], ["O", 0.1242, 0.9319, 0.4422], ["Ta", 0.0903, 0.9314, 0.6477], ["O", 0.7275, 0.5714, 0.7713], ["Ta", 0.098, 0.4385, 0.4193], ["O", 0.125, 0.3928, 0.5861], ["O", 0.2919, 0.8577, 0.7909], ["O", 0.0073, 0.0439, 0.5316], ["Ta", 0.752, 0.8898, 0.6732], ["O", 0.8722, 0.4757, 0.5768], ["O", 0.9764, 0.7208, 0.6681], ["Ta", 0.543, 0.2787, 0.4525], ["O", 0.3904, 0.4921, 0.3571], ["Ta", 0.6004, 0.6387, 0.7862], ["Ta", 0.4915, 0.9535, 0.4917], ["O", 0.3948, 0.2725, 0.41], ["O", 0.9326, 0.6703, 0.4007], ["O", 0.2983, 0.1032, 0.805], ["O", 0.2327, 0.9223, 0.696], ["O", 0.6825, 0.4996, 0.6549], ["O", 0.0767, 0.3043, 0.4738], ["O", 0.1258, 0.3643, 0.6912], ["O", 0.5203, 0.2449, 0.6178], ["O", 0.5213, 0.1428, 0.2745], ["O", 0.2959, 0.2473, 0.713], ["O", 0.8689, 0.3079, 0.2898], ["Sm", 0.7965, 0.6555, 0.5897], ["Ta", 0.0654, 0.2319, 0.5383], ["O", 0.9085, 0.4015, 0.3984], ["O", 0.1126, 0.5868, 0.6433], ["O", 0.1943, 0.8189, 0.3474], ["O", 0.642, 0.9051, 0.8895], ["Ta", 0.8704, 0.5342, 0.4561], ["O", 0.0445, 0.5363, 0.4761], ["O", 0.5985, 0.983, 0.798], ["Ta", 0.761, 0.2777, 0.5623], ["O", 0.5974, 0.1109, 0.5365], ["O", 0.8728, 0.065, 0.7089], ["Ta", 0.8756, 0.682, 0.8228], ["O", 0.7295, 0.3525, 0.4917], ["O", 0.8783, 0.2102, 0.55], ["O", 0.1223, 0.2992, 0.3796], ["O", 0.5803, 0.494, 0.5521], ["O", 0.8877, 0.6556, 0.5066], ["O", 0.5218, 0.1044, 0.4386], ["O", 0.1241, 0.2304, 0.7844], ["O", 0.4785, 0.4852, 0.2122], ["O", 0.6242, 0.6232, 0.3028], ["O", 0.6821, 0.4655, 0.418], ["Ta", 0.5017, 0.798, 0.6036], ["O", 0.7205, 0.7273, 0.8412], ["Ta", 0.2691, 0.2714, 0.3591], ["Sm", 0.1144, 0.6474, 0.5566], ["O", 0.6533, 0.9634, 0.6422], ["O", 0.2721, 0.0591, 0.616], ["O", 0.0716, 0.83, 0.5821], ["O", 0.6274, 0.7304, 0.62], ["Ta", 0.2512, 0.7098, 0.2986], ["Ta", 0.4576, 0.6788, 0.4004], ["O", 0.0643, 0.9821, 0.728], ["O", 0.3452, 0.8659, 0.2568], ["O", 0.4176, 0.754, 0.3449], ["O", 0.1656, 0.0724, 0.3503], ["Ta", 0.9342, 0.4666, 0.3218], ["O", 0.3222, 0.6447, 0.5808], ["O", 0.2917, 0.5666, 0.4391], ["O", 0.8764, 0.566, 0.8671], ["O", 0.1898, 0.6304, 0.7399], ["Ta", 0.4377, 0.3418, 0.5815], ["O", 0.3297, 0.3109, 0.2897], ["Ta", 0.0708, 0.1756, 0.7085], ["O", 0.088, 0.1146, 0.643], ["Ta", 0.1596, 0.9178, 0.779], ["O", 0.452, 0.4496, 0.8011], ["O", 0.3047, 0.8697, 0.5093], ["O", 0.6333, 0.681, 0.404], ["O", 0.863, 0.4306, 0.7153], ["O", 0.7398, 0.2402, 0.635], ["Ta", 0.3805, 0.7804, 0.7475], ["Ta", 0.4353, 0.5139, 0.2794], ["Ta", 0.0256, 0.6039, 0.7045], ["O", 0.7845, 0.5081, 0.3208], ["O", 0.5597, 0.8585, 0.5369], ["O", 0.8944, 0.8214, 0.3436], ["Ta", 0.7485, 0.6386, 0.3587], ["O", 0.5163, 0.8467, 0.4395], ["Ta", 0.2458, 0.5026, 0.6406], ["O", 0.6708, 0.7622, 0.7277], ["O", 0.3201, 0.5899, 0.2663], ["O", 0.0365, 0.875, 0.8349], ["Ta", 0.0807, 0.8813, 0.3754], ["O", 0.4589, 0.699, 0.7901], ["H", 0.4303, 0.4277, 0.1826], ["H", 0.499, 0.2064, 0.2567], ["H", 0.4141, 0.9676, 0.2602], ["H", 0.6228, 0.1855, 0.2731], ["H", 0.5765, 0.058, 0.7992], ["H", 0.6665, 0.8347, 0.8797], ["H", 0.5899, 0.9496, 0.8343], ["H", 0.7314, 0.9909, 0.8919]]}, "definitions": "The barrier for holes is the channel's valence edge less the insulator's, and that for electrons is the insulator's conduction edge less the channel's. By our own rule, the glass's valence edge passes over one filled level for every 20 anions, which in oxides usually puts it 0.2 to 0.7 eV under the highest, and with nitrogen can put it further. Its conduction edge passes over up to as many empty levels that are spread over fewer than ten atoms.", "run_times": ["r²SCAN and HSE06 on the channel in our DFT code, 2 runs (3 to 12 atoms): 22 to 28 s each on 16 vCPUs (AMD EPYC, Intel Xeon).", "melt, quench and vibrations of the glass with PET-MAD, 6 runs (102 atoms): 1,715 to 2,418 s each on 4 vCPUs (AMD EPYC).", "r²SCAN relaxation of the glass in our DFT code, 6 runs (102 atoms): 250 to 516 s each on 16 vCPUs (AMD EPYC, Intel Xeon).", "levels of the glass in our DFT code, once with HSE06 and twice with dielectric-dependent PBE0, 6 runs (102 atoms): 305 to 469 s each on 16 vCPUs (AMD EPYC, Intel Xeon).", "melt and quench of the film with PET-MAD, 16 runs (114 atoms): 1,420 to 2,032 s each on 4 vCPUs (AMD EPYC).", "relaxation of the sheet on the film with PET-MAD and D3, 16 runs (150 atoms): 316 to 597 s each on 4 vCPUs (AMD EPYC).", "r²SCAN+rVV10 relaxation of the stack in our DFT code, 16 runs (150 atoms): 61 to 243 s each on 16 vCPUs (AMD EPYC, Intel Xeon)."]}